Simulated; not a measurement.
{"formula": "Sc3Cu4Ge2", "space_group": "P-62m", "property": "electric field gradients and quadrupole couplings", "method": {"name": "r²SCAN", "program": "dft", "known_error": "In our tests on 74 crystals, 83 quadrupole couplings of various elements lay typically 10% from the measured ones, and within 25% four times in five, though small ones can be far off."}, "notes": ["The gradients are for atoms at rest. Vzz is the tensor's principal value of largest size. A coupling is the size of eQVzz/h, for the isotope's tabulated quadrupole moment Q (Stone, IAEA, INDC(NDS)-0833, 2021). A site's number counts its element's sites in the structure's order."], "caution": "Some of these results are doubtful; see the notes after them.", "values": {"sites": {"Sc": {"Vzz_1e21_V_per_m2": -1.5, "asymmetry": 0.4, "isotope": "45Sc", "quadrupole_coupling_size_MHz": 7.96, "highest_NQR_line_MHz": 1.68}, "Cu1": {"Vzz_1e21_V_per_m2": -3.97, "asymmetry": 0.0, "Vzz_axis": "along c", "isotope": "63Cu", "quadrupole_coupling_size_MHz": 21.1, "highest_NQR_line_MHz": 10.6}, "Cu2": {"Vzz_1e21_V_per_m2": 1.27, "asymmetry": 0.33, "Vzz_axis": "along c", "isotope": "63Cu", "quadrupole_coupling_size_MHz": 6.77, "highest_NQR_line_MHz": 3.44}, "Ge": {"Vzz_1e21_V_per_m2": -7.98, "asymmetry": 0.0, "isotope": "73Ge", "quadrupole_coupling_size_MHz": 37.8, "highest_NQR_line_MHz": 6.31}}}, "structure": {"cell": {"a": 6.479, "c": 3.916}, "sites": [["Sc", "3f", 0.4098, 0, 0], ["Cu", "1a", 0, 0, 0], ["Cu", "3g", 0.7619, 0, 0.5], ["Ge", "2d", "1/3", "2/3", 0.5]], "relaxed_in": "r²SCAN", "starting_structure": "a calculated one from the Alexandria database"}, "ground_state": {"method": "r²SCAN", "program": "dft", "energy_above_hull_meV_per_atom": 4, "magnetic_order": "none"}, "notes_on_the_results": {"notes": ["By Löwdin's projections, Cu1's d orbitals hold 9.73 electrons, and dxy + dx²−y² − (dxz + dyz)/2 − dz² is −0.02, with z along the axis of Vzz; Cu2's d orbitals hold 9.71 electrons, and dxy + dx²−y² − (dxz + dyz)/2 − dz² is 0.00, with z along the axis of Vzz. These counts move charge from anions to cations, so they compare only between sites with like neighbours, and to about 0.03 electron. A positive imbalance makes Vzz more positive, but uneven p orbitals, which aren't counted, often outweigh it.", "At Sc and Ge, a coarser mesh of k-points may change the gradient by up to a quarter, or by 0.04 × 10²¹ V/m² where it is small."]}, "run_times": {"this_property": ["r²SCAN single point with electric field gradients (9 atoms, 3,549 k-points): 20 s on 16 vCPUs (AMD EPYC).", "r²SCAN single point with electric field gradients (9 atoms, 1,600 k-points): 36 s on 4 vCPUs (AMD EPYC).", "r²SCAN single point (9 atoms, 832 k-points): 28 s on 4 vCPUs (AMD EPYC).", "Together these used 9.6 vCPU-minutes."]}}